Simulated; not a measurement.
{"formula": "Rb3CaMn2Cl9", "space_group": "P-3m1", "property": "electric field gradients and quadrupole couplings", "method": {"name": "r²SCAN+U+rVV10 (U = 1.7 eV on Mn)", "program": "dft", "known_error": "In our tests on 74 crystals, none a known magnet or with a U, 83 quadrupole couplings lay typically 10% from the measured ones, but small ones can be far off, and in four salts with nearly degenerate d orbitals Fe's Mössbauer splittings were mostly 1.6 to 3 times too large."}, "notes": ["The gradients are for atoms at rest. Vzz is the tensor's principal value of largest size. A coupling is the size of eQVzz/h, for the isotope's tabulated quadrupole moment Q (Stone, IAEA, INDC(NDS)-0833, 2021). A site's number counts its element's sites in the structure's order.", "The gradients are those of the magnetic state, whose order, uneven filling of the orbitals or slight distortion can give a site a gradient or an asymmetry that the structure's symmetry forbids. Where it makes a site's atoms differ, the largest is given. An NQR line leaves out the hyperfine field of that order, which would split it.", "The remaining notes are on the crystal's structure and ground state.", "In our tests on five chlorides and bromides, the gap in r²SCAN with a U was up to 1.5 eV too narrow.", "r²SCAN+U+rVV10 can choose the wrong magnetic order, or give one to a crystal that really has none."], "values": {"sites": {"Rb1": {"Vzz_1e21_V_per_m2": 0.136, "asymmetry": 0.0, "isotope": "87Rb", "quadrupole_coupling_size_MHz": 0.44, "highest_NQR_line_MHz": 0.22}, "Rb2": {"Vzz_1e21_V_per_m2": 0.0}, "Ca": {"Vzz_1e21_V_per_m2": -0.22, "asymmetry": 0.0, "isotope": "43Ca", "quadrupole_coupling_size_MHz": 0.215, "highest_NQR_line_MHz": 0.046}, "Mn": {"Vzz_1e21_V_per_m2": 0.098, "asymmetry": 0.0, "isotope": "55Mn", "quadrupole_coupling_size_MHz": 0.781, "highest_NQR_line_MHz": 0.234}, "Cl1": {"Vzz_1e21_V_per_m2": 9.45, "asymmetry": 0.01, "Vzz_axis": "towards a neighbouring Mn", "isotope": "35Cl", "quadrupole_coupling_size_MHz": 18.7, "highest_NQR_line_MHz": 9.34}, "Cl2": {"Vzz_1e21_V_per_m2": 6.08, "asymmetry": 0.02, "Vzz_axis": "along its bonds to Ca and Mn", "isotope": "35Cl", "quadrupole_coupling_size_MHz": 12.0, "highest_NQR_line_MHz": 6.01}}}, "structure": {"cell": {"a": 7.247, "c": 8.896}, "sites": [["Rb", "1a", 0, 0, 0], ["Rb", "2d", "1/3", "2/3", 0.3282], ["Ca", "1b", 0, 0, 0.5], ["Mn", "2d", "1/3", "2/3", 0.8398], ["Cl", "3e", 0.5, 0, 0], ["Cl", "6i", 0.1717, 0.8283, 0.6749]], "relaxed_in": "r²SCAN+U+rVV10 (U = 1.7 eV on Mn)", "starting_structure": "a calculated one from the Alexandria database"}, "ground_state": {"method": "r²SCAN+U+rVV10", "program": "dft", "energy_above_hull_meV_per_atom": 7, "magnetic_order": "antiferromagnetic"}, "notes_on_the_results": {"notes": ["By Löwdin's projections, Cl1's p orbital along the axis of Vzz holds 1.82 electrons, and the two across it 1.95 each on average; Cl2's p orbital along the axis of Vzz holds 1.82 electrons, and the two across it 1.92 each on average. These counts move charge from anions to cations, so they compare only between sites with like neighbours, and to about 0.03 electron. In our tests an imbalance of under 0.2 electron followed the gradient poorly.", "At Rb2, Vzz is under 0.005 in size, and is counted as zero."]}, "run_times": {"this_property": ["r²SCAN+U+rVV10 single point with electric field gradients (15 atoms, 5×5×5 k-mesh, spin-polarised): 27 s on 16 vCPUs (AMD EPYC).", "r²SCAN+U+rVV10 single point (15 atoms, 5×5×5 k-mesh, spin-polarised): 19 s on 16 vCPUs (AMD EPYC).", "Together these used 12 vCPU-minutes."]}}